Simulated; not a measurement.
{"formula": "La4PtTeSe2", "space_group": "P2/m", "property": "electric field gradients and quadrupole couplings", "method": {"name": "r²SCAN+rVV10", "program": "dft", "known_error": "In our tests on 74 crystals, 83 quadrupole couplings of various elements lay typically 10% from the measured ones, and within 25% four times in five, though small ones can be far off."}, "notes": ["The gradients are for atoms at rest. Vzz is the tensor's principal value of largest size. A coupling is the size of eQVzz/h, for the isotope's tabulated quadrupole moment Q (Stone, IAEA, INDC(NDS)-0833, 2021). A site's number counts its element's sites in the structure's order.", "Spin–orbit coupling is left out, which can move the gradients at and beside Pt and Te. In our tests it moved some heavy elements' by next to nothing, and Bi's in Bi₂Se₃ by over half."], "caution": "Some of these results are doubtful; see the notes after them.", "values": {"sites": {"La1": {"Vzz_1e21_V_per_m2": -2.95, "asymmetry": 0.24, "Vzz_axis": "along its bonds to Pt and Se", "isotope": "139La", "quadrupole_coupling_size_MHz": 14.7, "highest_NQR_line_MHz": 3.13}, "La2": {"Vzz_1e21_V_per_m2": -2.74, "asymmetry": 0.89, "Vzz_axis": "towards a neighbouring Te", "isotope": "139La", "quadrupole_coupling_size_MHz": 13.7, "highest_NQR_line_MHz": 2.68}, "Pt": {"Vzz_1e21_V_per_m2": null}, "Te": {"Vzz_1e21_V_per_m2": 2.27, "asymmetry": 0.15}, "Se1": {"Vzz_1e21_V_per_m2": 2.06, "asymmetry": 0.52}, "Se2": {"Vzz_1e21_V_per_m2": -1.55, "asymmetry": 0.78}}}, "structure": {"cell": {"a": 7.624, "b": 4.281, "c": 7.715, "beta": 109.59}, "sites": [["La", "2m", 0.2651, 0, 0.7613], ["La", "2n", 0.235, 0.5, 0.2251], ["Pt", "1a", 0, 0, 0], ["Te", "1f", 0, 0.5, 0.5], ["Se", "1e", 0.5, 0.5, 0], ["Se", "1g", 0.5, 0, 0.5]], "relaxed_in": "r²SCAN+rVV10", "starting_structure": "a calculated one from the Alexandria database"}, "ground_state": {"method": "r²SCAN+rVV10", "program": "dft", "energy_above_hull_meV_per_atom": 53, "magnetic_order": "none"}, "notes_on_the_results": {"notes": ["In 10²¹ V/m², Vzz comes out as −38.7 (asymmetry 0.25) at Pt. That isn't given as a value, since it's what is left of large parts that cancel, on which our codes have disagreed.", "At Te, Se1 and Se2, a coarser mesh of k-points may change the gradient by up to a quarter, or by 0.04 × 10²¹ V/m² where it is small.", "Where the asymmetry is near 1, Vzz's sign and axis say little."]}, "run_times": {"this_property": ["r²SCAN+rVV10 single point with electric field gradients, 2 runs (8 atoms): 31 s (840 k-points) and 46 s (1,760 k-points) on 16 vCPUs (AMD EPYC)."]}}